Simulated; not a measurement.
{"formula": "Ag3PdF8", "space_group": "C222", "property": "band gap", "method": {"name": "HSE06, without phonons or spin–orbit coupling", "program": "dft", "known_error": "In our tests HSE06 and r²SCAN disagreed on which magnets are half-metals, as on Co₂MnSi and Co₂FeSi, and we have no test of one spin's gap against measurement."}, "notes": ["HSE06 exaggerates a metal's splitting of the spins, and can make a half-metal of one that really has no such gap, or no moments.", "The calculation keeps the crystal's symmetry, so it could miss a gap that needs orbitals or charges to order, or atoms to pair.", "The remaining notes are on the crystal's structure and ground state.", "Without a U, r²SCAN can turn an insulating oxide or halide with moments into a metal.", "r²SCAN can give a metal moments that are too large, or that the real one lacks, and can choose the wrong order."], "caution": "The crystal's structure or ground state is in some doubt; see the notes after the results.", "values": {"band_gap_eV": 0.0, "gap_of_one_spin_eV": 1.43, "sizes_of_the_largest_moments_within_atomic_spheres_μB": {"Ag": 0.53, "F": 0.14}}, "structure": {"cell": {"a": 5.573, "b": 10.806, "c": 6.856}, "sites": [["Ag", "2a", 0, 0, 0], ["Ag", "4k", 0.25, 0.25, 0.7568], ["Pd", "2d", 0, 0, 0.5], ["F", "4g", 0, 0.1956, 0], ["F", "4h", 0, 0.1795, 0.5], ["F", "8l", 0.2352, 0.0055, 0.7044]], "relaxed_in": "r²SCAN", "starting_structure": "a calculated one from the Alexandria database"}, "ground_state": {"method": "r²SCAN", "program": "dft", "energy_above_hull_meV_per_atom": 83, "band_gap_eV": 0.0, "magnetic_order": "ferromagnetic", "kind_of_order_is_decided_in_this_method": false}, "notes_on_the_results": {"notes": ["The bands touch, cross or nearly do, so any gap is under 0.05 eV.", "The band edges aren't followed once the gap has closed, so how far the bands overlap or have crossed is unknown.", "It is a half-metal in HSE06: the majority spin has a gap of 1.43 eV, with the Fermi level about 0.2 eV above the gap's lower edge.", "In r²SCAN it isn't a half-metal.", "The remaining notes are on the crystal's structure and ground state.", "The crystal lies 83 meV per atom above another structure of this formula, one built by analogy with a form of CeAg₃F₈, in space group R-3m.", "The magnetic order is undecided, since the lowest states are too close to rank with confidence."]}, "run_times": {"this_property": ["HSE06 single point with band energies, 2 runs (12 atoms, 90 k-points, bands at 11 k-points, spin-polarised): 79 to 89 s each on 16 vCPUs (AMD EPYC).", "PBEsol+U single point, 2 runs (12 atoms, 3×3×3 k-mesh, spin-polarised): 10 to 12 s each on 4 vCPUs (AMD EPYC).", "PBEsol+U search for the lowest filling of the orbitals (12 atoms, 3×3×3 k-mesh, spin-polarised, light settings): 16 s on 4 vCPUs (AMD EPYC).", "Together these used 47 vCPU-minutes."]}}